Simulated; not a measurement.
{"formula": "KSn2(AsO4)3", "space_group": "R-3c", "property": "elastic stiffness", "method": {"name": "r²SCAN, from the stresses under strains of about 1% with the atoms relaxed, at 0 K", "program": "dft", "known_error": "In our tests of r²SCAN on semiconductors and insulators without moments, the bulk modulus was typically 6% from the measured one (167 crystals), and the shear modulus 4%, mostly too high (57)."}, "notes": ["The constants are the independent ones, in Voigt's notation, with x along a and y in the plane of a and b.", "The first three moduli are a polycrystal's, as Hill's means of Reuss's and Voigt's bounds, and they give the sound speeds and the Debye temperature. The hydrostatic bulk modulus is a single crystal's, in the limit of zero pressure. The minimum conductivity is Cahill's estimate of what vibrations alone would carry in the same solid fully disordered, at high temperature, and isn't the crystal's.", "An elastically stable crystal can still have unstable vibrations.", "The values leave out spin–orbit coupling.", "The remaining notes are on the crystal's structure and ground state.", "The gap in r²SCAN is typically 20 to 30% too narrow, by our tests."], "caution": "Some of these results are doubtful; see the notes after them.", "values": {"bulk_modulus_GPa": 100, "shear_modulus_GPa": 32.4, "young_modulus_GPa": 87.8, "poisson_ratio": 0.35, "elastically_stable": true, "elastic_constants_GPa": {"C11": 133, "C12": 81.2, "C13": 81.2, "C33": 150, "C44": 53.0, "C14": -18.2}, "density_g_per_cm3": 4.17, "hydrostatic_bulk_modulus_GPa": 99.9, "bulk_modulus_bounds_GPa": [99.9, 100], "shear_modulus_bounds_GPa": [27.1, 37.8], "universal_anisotropy_index": 2.0, "bulk_over_shear_modulus": 3.09, "young_moduli_along_x_y_z_GPa": [59.3, 59.3, 88.7], "linear_compressibilities_along_x_y_z_per_TPa": [3.65, 3.65, 2.71], "longitudinal_sound_speed_km_per_s": 5.86, "transverse_sound_speed_km_per_s": 2.79, "mean_sound_speed_km_per_s": 3.14, "debye_temperature_K": 376, "minimum_lattice_thermal_conductivity_W_per_m_K": 1.0}, "structure": {"cell": {"a": 8.87, "c": 24.298}, "sites": [["K", "6b", 0, 0, 0], ["Sn", "12c", 0, 0, 0.1491], ["As", "18e", 0.2828, 0, 0.25], ["O", "36f", 0.0323, 0.1895, 0.905], ["O", "36f", 0.0637, 0.2157, 0.1945]], "relaxed_in": "r²SCAN", "starting_structure": "a calculated one from the Materials Cloud three-dimensional crystals database, as copied in the data set Massive Atomic Diversity"}, "ground_state": {"method": "r²SCAN", "program": "dft", "energy_above_hull_meV_per_atom": 13, "magnetic_order": "none"}, "notes_on_the_results": {"notes": ["The crystal is so anisotropic that its polycrystal's shear modulus, and what follows from that, is only a rough guide.", "The remaining notes are on the crystal's structure and ground state.", "The crystal lies 13 meV per atom above another structure of this formula, one built by analogy with a form of KSn₂P₃O₁₂, in space group R-3."]}, "run_times": {"this_property": ["r²SCAN relaxation in a fixed cell for the elastic constants, 5 runs (36 atoms, 50 k-points): from 23 s (3 steps) to 57 s (6 steps) on 16 vCPUs (AMD EPYC), summing to 3.6 min."]}}